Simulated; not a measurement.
{"formula": "SrNiZn3", "space_group": "Cmcm", "property": "orbital make-up of the electronic states", "method": {"name": "r²SCAN, with Löwdin's projections of the states", "program": "our DFT code", "known_error": "In our tests on 61 crystals, our DFT code and VASP agreed within 0.05 eV on a centre and 1 point on a share nine times in ten, but another choice of orbitals often changes a share by 10 to 60% of itself, and typically moves a centre by 0.1 eV, or by 0.3 for an early metal's d and 0.7 for a metal's p."}, "notes": ["Our DFT code projects the states on free atoms' orbitals, made orthogonal by Löwdin's method, and our own script averages over energy, so counts and shares are approximate.", "A shell's centre is the mean energy of the middle 80% of its filled states, over all its element's atoms, and its marks are the means around their 10% and 90% points. Its count includes its share of the bonds, so a formally empty shell has one too.", "In our tests against measurement (in arXiv:1505.05245 and arXiv:2007.11150), r²SCAN put the d states of Zn and Cd 1.6 to 3.2 eV too high.", "Energies are from the Fermi level, and states are counted down to −12 eV, or −17 for Zn 3d. A shell may have gaps between its marks, so its centre is a mean and needn't be a level. Weight in a distant band can pull a mark far out, and the centre too.", "Densities of states are of both spins, and are converged to about 5%, except beside narrow peaks and in dips. Those at the Fermi level are averaged over about 0.1 eV, so beside a steep edge they take in its tail.", "The empty d shell of Sr is projected on for the shares, and not for the counts.", "The d shell of Sr is wide enough to take in part of the neighbours' states, so its weight at the Fermi level can be too high."], "caution": "Some of these results are doubtful; see the notes after them.", "structure": {"cell": {"a": 6.204, "b": 11.453, "c": 5.127}, "sites": [["Sr", "4c", 0, 0.3878, 0.25], ["Ni", "4a", 0, 0, 0], ["Zn", "4c", 0, 0.8096, 0.25], ["Zn", "8g", 0.2124, 0.1382, 0.25]], "relaxed_in": "r²SCAN", "starting_structure": "a calculated one from the Alexandria database"}, "values": {"filled_shells": {"Ni 3d": {"electrons_per_atom": 9.1, "centre_eV": -1.73, "lower_mark_eV": -2.9, "upper_mark_eV": -0.9}, "Zn 3d": {"electrons_per_atom": 10.0, "centre_eV": -7.44, "lower_mark_eV": -7.8, "upper_mark_eV": -7.1}}, "states_at_the_fermi_level_per_eV_per_atom": 0.47, "mean_states_per_eV_per_atom_in_ranges_from_the_fermi_level": {"−1.5 to 0 eV": 0.72, "−0.3 to 0 eV": 0.36, "0 to 0.3 eV": 0.5, "0 to 1.5 eV": 0.43}, "shares_at_the_fermi_level_percent": {"Sr 4d": 34, "Ni 3d": 22, "Zn 3d": 1, "the rest": 44}, "states_at_the_fermi_level_per_eV_per_atom_of_its_element": {"Sr 4d": 0.79, "Ni 3d": 0.5, "Zn 3d": 0.009}}, "ground_state": {"method": "r²SCAN", "program": "our DFT code", "energy_above_hull_meV_per_atom": 64, "magnetic_order": "none"}, "notes_on_the_results": {"notes": ["Within 1.5 eV of the Fermi level the density of states, per eV and atom and averaged over about 0.1 eV, is highest (1.24) at −1.25 eV. It stays above half of that from −2.38 to −0.78 eV, which reaches beyond those 1.5 eV. Within 1.5 eV of the Fermi level it is lowest (0.32) at −0.20 eV.", "The rest of the states lies in shells that aren't named, such as most elements' outer s, or in no orbital, as between the atoms. At the Fermi level it is so large that the named shells are a poor description. Most metals' empty p shells aren't projected on, so their neighbours' counts and shares take in part of that weight."]}, "run_times": {"this_property": ["Our DFT code, r²SCAN single point with density of states, 2 runs (10 atoms, 7×7×7 k-mesh, 1,872-point k-mesh for the density of states): 18 to 48 s each on 16 vCPUs.", "Of these, the runs added for the analysis of the shells (methods run: r²SCAN) used 4.8 vCPU-minutes.", "Of these, the runs added for the analysis of the Fermi level (methods run: r²SCAN) used 13 vCPU-minutes.", "A calculation may also rest on runs that weren't added for it."]}}